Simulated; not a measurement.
{"formula": "CaMgPt", "space_group": "Pnma", "property": "relaxed structure and formation energy", "method": {"name": "r²SCAN", "program": "our DFT code", "known_error": "On alloys and other crystals with few anions or none in our tests, it missed measured formation enthalpies by 0.05 eV per atom and volumes by 1.5% on average. Its competing phases and elements may have used one too. Put on one zero, their energies agreed within 0.13 meV per atom in nine of ten, but about one magnetic run in fifty ended in another state."}, "notes": ["A learned potential took the relaxation's first steps, and DFT finished it. No distortion of lower symmetry was looked for, except any that an order of spins or orbitals brings, so the crystal may be unstable against one.", "The values with spin–orbit coupling rest on a further run, with no atom moved. All the others leave it out. In our tests on six compounds, our DFT code and VASP differed by 0.01 eV per atom on average in the coupling's effect on the formation energy.", "The hull is built from a list of measured and predicted phases of these elements, in the same method. Most of those were relaxed by a learned potential and then loosely by DFT, which in a few left the potential's cell as it was.", "In our tests the cohesive energies of 22 transition metals missed by 0.4 eV per atom on average, and a compound carries its elements' errors in proportion.", "The states at the Fermi level are averaged over about 0.1 eV.", "The formation energy is relative to fcc Ca, hcp Mg and fcc Pt.", "Our list of phases has no other structure of this formula, so none was compared."], "values": {"formation_energy_eV_per_atom": -0.872, "energy_above_hull_meV_per_atom": 0, "cohesive_energy_eV_per_atom": 4.03, "band_gap_eV": 0.0, "states_at_fermi_level_per_eV_per_atom": 0.34, "unenhanced_sommerfeld_coefficient_mJ_per_K2_per_mol_of_atoms": 0.79, "density_g_per_cm3": 6.64, "volume_Å3_per_atom": 21.63, "magnetic_order": "none", "formation_energy_with_spin_orbit_eV_per_atom": -0.838, "band_gap_with_spin_orbit_eV": 0.0, "states_at_fermi_level_with_spin_orbit_per_eV_per_atom": 0.35, "dimensions_of_bonding": 3, "is_polar": false, "nearest_neighbours_Å": {"Mg–Pt": 2.72, "Ca–Pt": 3.05}, "neighbours": {"Ca": "5 Pt (1 at 3.05, 2 at 3.08 and 2 at 3.09 Å), 6 Mg at 3.30 to 3.47 Å and 2 Ca at 3.65 Å", "Mg": "4 Pt (2 at 2.72, 1 at 2.73 and 1 at 2.79 Å), 2 Mg at 3.12 Å and 6 Ca at 3.30 to 3.47 Å [distorted cuboctahedron]", "Pt": "4 Mg (2 at 2.72, 1 at 2.73 and 1 at 2.79 Å) and 5 Ca (1 at 3.05, 2 at 3.08 and 2 at 3.09 Å)"}, "lowest_mixture_of_other_formulas": [{"formula": "Ca2MgPt2", "space_group": "Immm", "share_of_atoms": 0.556, "formation_energy_eV_per_atom": -0.936, "structure_is_from": "the Materials Project"}, {"formula": "CaMg2Pt", "space_group": "Pnma", "share_of_atoms": 0.444, "formation_energy_eV_per_atom": -0.683, "structure_is_by_analogy": true}], "energy_above_that_mixture_meV_per_atom": -48}, "structure": {"cell": {"a": 7.278, "b": 4.26, "c": 8.371}, "sites": [["Ca", "4c", 0.0303, 0.25, 0.175], ["Mg", "4c", 0.1393, 0.25, 0.5629], ["Pt", "4c", 0.2709, 0.25, 0.8761]], "relaxed_in": "r²SCAN", "before_relaxation": {"source": "a calculated one from the Materials Cloud three-dimensional crystals database, as copied in the data set Massive Atomic Diversity", "space_group": "Pnma", "cell": {"a": 7.216, "b": 4.222, "c": 8.347}, "sites": [["Ca", "4c", 0.0307, 0.25, 0.1747], ["Mg", "4c", 0.1401, 0.25, 0.563], ["Pt", "4c", 0.2692, 0.25, 0.8748]]}}, "notes_on_the_results": {"notes": ["The relaxed crystal is itself among the listed phases, one built by analogy with a form of CaMgPd.", "No lower state came from starting with parallel spins."]}, "run_times": {"relaxation_and_ground_state": ["Our DFT code, r²SCAN single point, 5 runs (12 atoms): from 11 s (32 k-points, spin-polarised) to 57 s (144 k-points, spin-polarised, light settings) on 4 vCPUs, summing to 2.0 min.", "Our DFT code, r²SCAN relaxation (12 atoms, 160 k-points, 6 steps): 28 s on 4 vCPUs (AMD EPYC 9R45).", "Our DFT code, r²SCAN single point with band energies (12 atoms, 168 k-points, bands at 170 k-points): 34 s on 16 vCPUs (Intel Xeon).", "Our DFT code, r²SCAN single point with density of states (12 atoms, 72 k-points, 576-point k-mesh for the density of states): 19 s on 4 vCPUs (AMD EPYC 9R45).", "Our DFT code, r²SCAN+SOC single point with density of states (12 atoms, 72 k-points, 576-point k-mesh for the density of states): 4 s on one H100 GPU.", "Together these used 20 vCPU-minutes and 4 s of an H100."]}}